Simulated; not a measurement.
{"formula": "Sc2HfPd", "space_group": "P4/mmm", "property": "magnetic moments under pressure", "method": {"name": "r²SCAN, from cells of slightly less and more volume with the shape and atoms relaxed, at 0 K", "program": "dft", "known_error": "In our tests of r²SCAN on three strongly magnetic metals, the net moment's fall with pressure was within 12% of the measured one in two of them, but three times too small in YFe₂, and in 29 crystals whose d ln m/d ln V was 1 or more, another meta-GGA found no magnetic order in half, and typically differed by a factor of two in the rest."}, "notes": ["The values leave out spin–orbit coupling."], "caution": "The crystal's structure or ground state is in some doubt; see the notes after the results.", "structure": {"cell": {"a": 3.293, "c": 7.534}, "sites": [["Sc", "2g", 0, 0, 0.2844], ["Hf", "1c", 0.5, 0.5, 0], ["Pd", "1d", 0.5, 0.5, 0.5]], "relaxed_in": "r²SCAN", "starting_structure": "a calculated one from the Alexandria database"}, "values": {"log_moment_slope_with_log_volume": 4.42, "hydrostatic_bulk_modulus_GPa": 90.7}, "ground_state": {"method": "r²SCAN", "program": "dft", "energy_above_hull_meV_per_atom": 96, "magnetic_order": "antiferromagnetic"}, "notes_on_the_results": {"notes": ["With 2% less and more volume (steps of 0.02 in ln V), and the shape and atoms relaxed, in the same magnetic order, the pressure changes by +1.88 and −1.75 GPa, which is a bulk modulus of 90.7 GPa. Each 1% of volume changes a by 0.24% and c by 0.53%.", "The integral of the spin density's size, which is 0.22 μB per atom, changes by −9.50% when squeezed and by +8.18% when stretched, so d ln m/d ln V is 4.42.", "The remaining notes are on the crystal's structure and ground state.", "Only some starts reach its moments, and DFT often gives such a metal moments that the real one lacks, so this one's may not be real."]}, "run_times": {"this_property": ["r²SCAN relaxation in a fixed cell, 5 runs (8 atoms, 576 k-points, spin-polarised): from 15 s (3 steps) to 28 s (1 step) on 16 vCPUs, summing to 2.1 min."]}}